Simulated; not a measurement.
{"formula": "BaCe2ZnN4", "space_group": "Cmcm", "property": "electric field gradients and quadrupole couplings", "method": {"name": "r²SCAN", "program": "dft", "known_error": "In our tests on 74 crystals, 83 quadrupole couplings of various elements lay typically 10% from the measured ones, and within 25% four times in five, though small ones can be far off."}, "notes": ["The gradients are for atoms at rest. Vzz is the tensor's principal value of largest size. A coupling is the size of eQVzz/h, for the isotope's tabulated quadrupole moment Q (Stone, IAEA, INDC(NDS)-0833, 2021). A site's number counts its element's sites in the structure's order.", "Spin–orbit coupling is left out, which can move the gradients at and beside Ce. In our tests it moved some heavy elements' by next to nothing, and Bi's in Bi₂Se₃ by over half.", "The remaining notes are on the crystal's structure and ground state.", "The gap in r²SCAN is typically 20 to 30% too narrow, by our tests."], "caution": "Some of these results are doubtful; see the notes after them.", "structure": {"cell": {"a": 3.616, "b": 12.083, "c": 11.878}, "sites": [["Ba", "4c", 0, 0.0988, 0.25], ["Ce", "8f", 0, 0.3672, 0.0529], ["Zn", "4c", 0, 0.8301, 0.25], ["N", "4a", 0, 0, 0], ["N", "4c", 0, 0.4195, 0.25], ["N", "8f", 0, 0.2533, 0.6046]], "relaxed_in": "r²SCAN", "starting_structure": "a calculated one from the Alexandria database"}, "values": {"sites": {"Ba": {"Vzz_1e21_V_per_m2": 8.18, "asymmetry": 0.73, "isotope": "137Ba", "quadrupole_coupling_size_MHz": 46.7, "highest_NQR_line_MHz": 25.4}, "Ce": {"Vzz_1e21_V_per_m2": 9.91, "asymmetry": 0.05}, "Zn": {"Vzz_1e21_V_per_m2": -3.78, "asymmetry": 1.0, "isotope": "67Zn", "quadrupole_coupling_size_MHz": 11.1, "highest_NQR_line_MHz": 2.95}, "N1": {"Vzz_1e21_V_per_m2": 2.65, "asymmetry": 0.18, "Vzz_axis": "at 89° to its shortest bond (to Ce)", "isotope": "14N", "quadrupole_coupling_size_MHz": 1.31, "highest_NQR_line_MHz": 1.04}, "N2": {"Vzz_1e21_V_per_m2": -3.55, "asymmetry": 0.9, "Vzz_axis": "along c", "isotope": "14N", "quadrupole_coupling_size_MHz": 1.76, "highest_NQR_line_MHz": 1.71}, "N3": {"Vzz_1e21_V_per_m2": 1.69, "asymmetry": 0.6, "Vzz_axis": "at 21° to its shortest bond (to Zn)", "isotope": "14N", "quadrupole_coupling_size_MHz": 0.834, "highest_NQR_line_MHz": 0.751}}}, "ground_state": {"method": "r²SCAN", "program": "dft", "energy_above_hull_meV_per_atom": 0, "magnetic_order": "none"}, "notes_on_the_results": {"notes": ["By Löwdin's projections, N1's p orbital along the axis of Vzz holds 1.33 electrons, and the two across it 1.37 each on average; N2's p orbital along the axis of Vzz holds 1.44 electrons, and the two across it 1.42 each on average; N3's p orbital along the axis of Vzz holds 1.38 electrons, and the two across it 1.40 each on average. These counts move charge from anions to cations, so they compare only between sites with like neighbours, and to about 0.03 electron. In our tests an imbalance of under 0.2 electron followed the gradient poorly.", "Where the asymmetry is near 1, Vzz's sign and axis say little."]}, "run_times": {"this_property": ["r²SCAN single point with electric field gradients (16 atoms, 180 k-points): 63 s on 4 vCPUs (Intel Xeon).", "r²SCAN single point (16 atoms, 180 k-points): 62 s on 4 vCPUs (Intel Xeon).", "Together these used 8.3 vCPU-minutes."]}}